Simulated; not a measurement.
{"formula": "FeTa2F12", "space_group": "P-1", "property": "dielectric response", "method": {"name": "r²SCAN+U+rVV10 (U = 2.5 eV on Fe) finite displacements for the vibrations and the Born charges, by forces and Berry phases, and HSE06 perturbation theory for the electronic permittivity, at 0 K, in its magnetic order", "program": "dft", "known_error": "In our tests of this method on magnetic insulators in which HSE06 gave a value, most of them with a U, the electronic permittivity was typically 5% from the measured one (12 crystals, whose mean errors reached 10%), and the static one typically 7% (15, many measured at room temperature, whose mean errors reached 21%), but no tested crystal was made of layers or chains."}, "notes": ["Perturbation theory here doesn't take r²SCAN with spin, so the electronic permittivity is HSE06's, on the same structure.", "The indices and the reflectance, at normal incidence, hold well below the gap and above the vibrations, and the polarisability is by Clausius and Mossotti's relation. A single permittivity is a mean over directions, and the single index and the reflectance follow from the mean electronic permittivity. The principal indices are listed lowest first, and the birefringence is their spread.", "Tensors have x along a and y in the plane of a and b, and a Born tensor is that of the atom at its site's listed position, with a row for each direction of the field. An element's sites are numbered in the structure's order.", "The listed frequencies are harmonic, at Γ and transverse, with each degenerate set given once. Stability away from Γ wasn't calculated.", "The values leave out spin–orbit coupling.", "The remaining notes are on the crystal's structure and ground state.", "In our tests on five chlorides and bromides, the gap in r²SCAN with a U was up to 1.5 eV too narrow. We have tested no fluoride, whose gap may be several eV too narrow.", "r²SCAN+U+rVV10 can choose the wrong magnetic order, or give one to a crystal that really has none."], "caution": "The crystal's structure or ground state is in some doubt; see the notes after the results.", "values": {"static_permittivity": 5.61, "electronic_permittivity": 2.25, "ionic_permittivity": 3.35, "refractive_index": 1.5, "principal_refractive_indices": [1.497, 1.502, 1.504], "birefringence": 0.008, "reflectance_below_the_gap": 0.04, "electronic_polarisability_Å3_per_formula_unit": 14.1, "static_permittivity_tensor": [[5.77, -0.2, 0.4], [-0.2, 5.48, -0.13], [0.4, -0.13, 5.57]], "electronic_permittivity_tensor": [[2.26, 0, 0], [0, 2.26, 0.01], [0, 0.01, 2.25]], "born_charges_e": [{"site": "Fe", "mean": 2.46, "tensor": [[2.46, -0.22, -0.13], [-0.1, 2.61, -0.1], [0.36, -0.14, 2.3]]}, {"site": "Ta", "mean": 5.2, "tensor": [[5.28, 0.04, 0.21], [-0.09, 5.09, 0.12], [-0.17, 0.1, 5.22]]}, {"site": "F1", "mean": -0.97, "tensor": [[-0.82, 0.18, -0.51], [0.19, -0.63, 0.3], [-0.53, 0.32, -1.45]]}, {"site": "F2", "mean": -1.17, "tensor": [[-0.75, 0.24, 0.19], [0.26, -1.62, -0.83], [0.18, -0.72, -1.14]]}, {"site": "F3", "mean": -1.18, "tensor": [[-1.6, -0.66, 0.55], [-0.62, -1.0, 0.4], [0.47, 0.34, -0.93]]}, {"site": "F4", "mean": -1.19, "tensor": [[-1.2, 0.45, -0.63], [0.41, -0.93, 0.47], [-0.58, 0.46, -1.43]]}, {"site": "F5", "mean": -0.94, "tensor": [[-1.37, -0.55, 0.02], [-0.54, -0.93, 0], [0.13, 0.08, -0.53]]}, {"site": "F6", "mean": -0.98, "tensor": [[-0.77, 0.4, 0.23], [0.44, -1.27, -0.41], [0.31, -0.51, -0.89]]}], "infrared_active_frequencies_cm-1": [89, 93, 102, 139, 143, 173, 174, 184, 190, 223, 245, 268, 300, 314, 340, 489, 517, 555, 661, 677, 728], "permittivity_that_each_adds": [0.06, 0.03, 0.05, 0.28, 0.23, 0.38, 0.32, 0.35, 0.33, 0.17, 0.03, 0.06, 0.06, 0.08, 0.07, 0.23, 0.21, 0.26, 0.07, 0.07, 0.01], "other_optical_frequencies_cm-1": [63, 67, 77, 111, 120, 143, 153, 171, 195, 218, 242, 253, 287, 302, 313, 461, 503, 625, 658, 682, 734], "highest_polar_longitudinal_frequency_cm-1": 741}, "structure": {"cell": {"a": 4.951, "b": 5.443, "c": 8.731, "alpha": 74.61, "beta": 90.15, "gamma": 63.06}, "sites": [["Fe", "1a", 0, 0, 0], ["Ta", "2i", 0.2586, 0.517, 0.7266], ["F", "2i", 0.0323, 0.2608, 0.4528], ["F", "2i", 0.0061, 0.7308, 0.8663], ["F", "2i", 0.0719, 0.2655, 0.7994], ["F", "2i", 0.4511, 0.742, 0.0688], ["F", "2i", 0.4515, 0.7441, 0.71], ["F", "2i", 0.4608, 0.7357, 0.3711]], "relaxed_in": "r²SCAN+U+rVV10 (U = 2.5 eV on Fe)", "starting_structure": "a guess, made by putting other elements into another crystal's structure, and relaxing or resizing it with learned potentials"}, "ground_state": {"method": "r²SCAN+U+rVV10", "program": "dft", "energy_above_hull_meV_per_atom": 0, "magnetic_order": "ferromagnetic", "kind_of_order_is_decided_in_this_method": false}, "notes_on_the_results": {"notes": ["Light that passes straight through the layers has indices of 1.502 and 1.503, which differ by 0.001.", "For a field straight across the layers the static permittivity is 5.57. Of the 3.35 that the ions add to the mean permittivity, 0.38 comes from the vibration at 173 cm⁻¹ (kinetic energy 61% F, 27% Fe and 13% Ta), 0.35 from that at 184 cm⁻¹ (53% F, 27% Fe and 20% Ta) and 0.33 from that at 190 cm⁻¹ (77% F and 21% Ta). The lowest vibration that adds 0.1 or more is at 139 cm⁻¹ (93% F), and adds 0.28. The polar vibrations' mean frequency, weighted by what each adds and taken over inverse squares, is 198 cm⁻¹. That leaves out those under 102 cm⁻¹, which together add only 0.10.", "The lowest optical vibration's kinetic energy is 56% Ta and 44% F, and the highest one's 95% F.", "The structure's symmetry forbids piezoelectricity.", "For comparison, the crystal was relaxed again and calculated wholly in PBEsol, with a U of 3.5 eV on Fe, without dispersion forces. Its volume there is 19.5% larger. Its gap on the k-mesh is then 3.15 eV. That gives a mean electronic permittivity of 2.18 and a static one of 4.75, with the lowest vibration at 41 cm⁻¹. That relaxation, and any run in PBEsol with phonons or Berry phases, count in this record's times, but not in its values.", "The remaining notes are on the crystal's structure and ground state.", "The magnetic order is undecided, since the lowest states are too close to rank with confidence.", "The gap depends on the order: in r²SCAN+U+rVV10 and on the same k-points, another state, with opposed spins and no net moment, has a gap that is 0.05 eV wider."]}, "run_times": {"this_property": ["r²SCAN+U+rVV10 finite-difference Γ-point phonons with their ground state (15 atoms, 60 k-points, spin-polarised): 54 min on 16 vCPUs (Intel Xeon).", "r²SCAN+U+rVV10 single point with Berry-phase polarisation, 46 runs (15 atoms, 75 k-points, spin-polarised): 17 to 62 s each on 16 vCPUs, summing to 27 min.", "HSE06 single point (15 atoms, 18 k-points, spin-polarised): 2.5 min on 16 vCPUs (Intel Xeon).", "HSE06 DFPT permittivity and Born charges with their ground state (15 atoms, 18 k-points, further k-points of its own for the field's response, spin-polarised): 5.9 min on 16 vCPUs (Intel Xeon).", "PBEsol+U single point, 4 runs (15 atoms, spin-polarised): from 8 s (24 k-points, light settings) to 24 s (60 k-points) on 4 vCPUs (AMD EPYC), summing to 63 s.", "PBEsol+U search for the lowest filling of the orbitals, 2 runs (15 atoms, spin-polarised, light settings): 9 s (12 k-points) and 45 s (18 k-points) on 4 vCPUs (AMD EPYC).", "PBEsol+U relaxation, 3 runs (15 atoms, spin-polarised): from 11 s (40 k-points, 2 steps) to 40 s (60 k-points, 14 steps) on 16 vCPUs (AMD EPYC), summing to 81 s.", "PBEsol+U single point with band energies, 2 runs (15 atoms, 168 k-points, spin-polarised): 17 s (bands at 28 k-points) and 20 s (bands at 134 k-points) on 16 vCPUs (AMD EPYC).", "PBEsol+U DFPT Γ-point phonons, permittivity and Born charges with their ground state (15 atoms, 40 k-points, spin-polarised): 20 min on 16 vCPUs (Intel Xeon).", "Together these used 30 vCPU-hours."]}}